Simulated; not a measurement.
{"formula": "TiPtGe", "space_group": "F-43m", "property": "point defect", "of": {"defect": "Si on Ge's site"}, "method": {"name": "HSE06 supercell at one k-point, with the atoms held where r²SCAN left them after a search in PBEsol, and corrected for its size", "program": "VASP 6.6.1, with our DFT code for the band gap and the permittivities, and pydefect 0.10.1 for the correction", "known_error": "This sort of defect wasn't checked systematically, but donors' levels deeper than 0.1 eV were 0.3 eV from measured ones on average, and anion vacancies' 0.5 eV."}, "notes": ["An electron that might trap itself beside it wasn't sought. Only the nearest neighbours are listed, so longer bonds may be left out.", "The remaining notes are on the crystal's structure and ground state.", "In an intermetallic compound, boride, carbide or silicide of a transition metal, the gap in r²SCAN can be too wide as well as too narrow.", "With spin–orbit coupling a gap in r²SCAN is usually too narrow, so it needn't be nearer the real one than the gap without."], "structure": {"cell": {"a": 5.948}, "sites": [["Ti", "4a", 0, 0, 0], ["Pt", "4c", 0.25, 0.25, 0.25], ["Ge", "4b", 0.5, 0.5, 0.5]], "relaxed_in": "r²SCAN", "starting_structure": "a calculated one from the Materials Project"}, "values": {"host_band_gap_eV": 1.63, "stable_charges": [0], "transition_levels": []}, "ground_state": {"method": "r²SCAN", "program": "our DFT code", "energy_above_hull_meV_per_atom": 0, "magnetic_order": "none"}, "notes_on_the_results": {"notes": ["Charges from +2 to −2 were calculated, in a supercell of 48 atoms whose images lie 10.3 Å apart. There, at one mean-value k-point, away from Γ, VASP relaxed 13 defect structures with PBEsol, and then, with r²SCAN, the best at each charge that the defect held. A relaxation stops, often at its first step in the second functional, once it is predicted to gain under 4 meV more in the first or 8 meV in the second, and that gain is counted. One that runs out of steps may have up to 50 meV left. The size correction (after Kumagai and Oba) uses a static permittivity of 22.", "VASP then ran HSE06 on one of the defect's structures and on the perfect cell, with the atoms held. Those are the states that were stable in r²SCAN or might become so, and the hybrid hasn't tested any other charge. The valence-band top is the perfect cell's highest level, moved by r²SCAN's step from its k-point to the true top, and the gap of 1.6 eV is HSE06's by our DFT code. These values leave out spin–orbit coupling, which narrows the ground state's gap by 0.13 eV.", "The defect is neutral at every Fermi level, with no level found in the gap. No positive state was found to be stable in the gap. No negative state was found to be stable in the gap.", "Counting from the valence-band top, the study from r²SCAN's energies, in the same gap, has no level in the gap.", "At a charge of 0, it has 4 Pt at 2.52 Å and 6 Ti at 2.97 Å, where Ge had 4 Pt at 2.58 Å and 6 Ti at 2.97 Å."]}, "run_times": {"this_property": ["Our DFT code, r²SCAN single point (3 atoms, 6×6×6 k-mesh): 4 s on 4 vCPUs (AMD EPYC).", "Our DFT code, HSE06 single point with band energies (3 atoms, 7×7×7 k-mesh, bands at 3 k-points): 24 s on 16 vCPUs (AMD EPYC).", "Our DFT code, r²SCAN single point with band energies (3 atoms, 7×7×7 k-mesh, bands at 4 k-points): 6 s on 4 vCPUs (AMD EPYC).", "Our DFT code, r²SCAN DFPT Γ-point phonons, permittivity and Born charges with their ground state (3 atoms, 7×7×7 k-mesh, further k-points of its own for the field's response): 13 s on 4 vCPUs (AMD EPYC).", "pydefect, finite-size charge corrections, 12 runs: 2 to 3 s each on 4 vCPUs (Intel Xeon), summing to 25 s.", "Its runs, timed or not, include those on the perfect crystal, and the semilocal search for the defect's structures."]}}